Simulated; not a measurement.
{"formula": "TaNi2Ir", "space_group": "Amm2", "property": "optical response and colour of a metal", "method": {"name": "r²SCAN", "program": "dft", "known_error": "In our tests on 21 metals, its reflectance near 633 nm missed the measured one by 4 percentage points in the median, but by 19 to 28 in copper, TiN and AuAl₂, and in an earlier test by 38 in VN."}, "notes": ["The spectrum is that of independent particles, without local fields or spin–orbit coupling. The free electrons' damping isn't calculated, but taken as 0.1 eV. The transitions between bands are smeared by 0.1 eV, and their lifetimes, which would smooth peaks and dips, are left out.", "A reflectance is a flat surface's at normal incidence, and the colour is that of its mirror reflection in daylight. They and ε are means over polarisations. The film is free-standing and has that mean ε, and the sunlight is AM1.5G. The sphere is far smaller than the wavelength, and a value for a range is a mean over photon energy. The dip is the lowest clear local minimum from 390 to 750 nm, and its place is only rough.", "The lowest plasmon is taken as the first energy at which ε₁ rises through zero with an ε₂ under 2, or under 5 if that zero is sharp. The strongest peak of energy loss can lie far higher. Over 8 eV ε₁ often grazes zero, so the plasmon can be many eV wide, and another zero could have counted. Its energy hasn't been tested against measurement."], "caution": "The crystal's structure or ground state is in some doubt; see the notes after the results.", "structure": {"cell": {"a": 4.261, "b": 5.409, "c": 9.1}, "sites": [["Ta", "2a", 0, 0, 0], ["Ta", "2b", 0.5, 0, 0.3279], ["Ni", "2a", 0, 0, 0.5018], ["Ni", "2b", 0.5, 0, 0.829], ["Ni", "4d", 0, 0.2388, 0.7527], ["Ir", "4e", 0.5, 0.2401, 0.5851]], "relaxed_in": "r²SCAN", "starting_structure": "a calculated one, made by putting other elements into a structure from the Materials Project or the Crystallography Open Database and relaxing it with the learned potential PET-OMat"}, "values": {"unscreened_plasma_energy_of_free_electrons_eV": 2.19, "least_unscreened_plasma_energy_over_polarisations_eV": 1.72, "polarisation_of_plasmon_and_onset": "along b", "lowest_plasmon_eV": 15.36, "interband_onset_eV": null, "reflectance_percent": {"450 nm": 57, "550 nm": 58, "633 nm": 57, "650 nm": 57}, "permittivity_at_633_nm": {"ε1": 12, "ε2": 31}, "dip_in_reflectance": {"wavelength_nm": 400, "reflectance_percent": 56}, "interband_ε2": {"0.5 eV": 47, "0.75 eV": 42, "1 eV": 37, "1.25 eV": 40, "1.5 eV": 38, "2 eV": 31, "3 eV": 25, "5 eV": 12}, "colour_CIELAB": {"L*": 81, "a*": -1, "b*": 1, "C*": 1}, "sunlight_absorbed_by_an_opaque_piece_percent": 41, "daylight_through_a_10_nm_film_percent": 13, "width_of_hyperbolic_range_eV": 0.0, "absorption_of_a_small_sphere_in_water_um2_per_um3": {"400 to 700 nm": 8.3, "700 to 1350 nm": 2.8}, "mean_interband_ε2_from_800_to_2500_nm": 40}, "ground_state": {"method": "r²SCAN", "program": "dft", "energy_above_hull_meV_per_atom": 16, "magnetic_order": "none"}, "notes_on_the_results": {"notes": ["The free electrons' plasma energy is 2.19 eV (1.7 along a, 2.4 along b and 2.3 along c). The plasmon is given for light polarised along b, where the crystal conducts best. That polarisation's ε₁ first rises through zero at 0.27 eV, but with an ε₂ of 89 that is too damped to count as a plasmon. The lowest zero that is sharp, or has little loss, is the plasmon at 15.36 eV.", "For light polarised along b, the ε₂ of the transitions between bands is already over 1 at 0.3 eV, the lowest energy that is looked at, so no onset is given. A clear window, in which it stays under 1 just above the plasmon, is looked for only where the plasmon lies under 5 eV.", "At 633 nm, depending on the polarisation, it reflects 57% along a, 55% along b and 58% along c, a contrast of 3 points.", "The absorption of a small sphere of it in water has no strong, clear peak between 0.5 and 5 eV, but rises to 44 μm² per μm³ by 5 eV. The sphere's plasmon needs ε₁ near −3.5 and a small ε₂.", "From 2.66 eV to 3.55 eV, ε₁ is negative for one polarisation and positive for another. But to count as hyperbolic it has to be larger in size than ε₂ in both, and no such range is 0.05 eV wide. Within that stretch it comes nearest at 3.33 eV, where ε is 5.8 + 25i along a, 0.70 + 24i along b and −6.2 + 27i along c.", "The remaining notes are on the crystal's structure and ground state.", "The crystal lies 16 meV per atom above another structure of this formula, one from OQMD in space group Cmcm."]}, "run_times": {"this_property": ["r²SCAN single point with independent-particle optics (8 atoms, 576 k-points, 144-point k-mesh for the optics, 141 bands, k·p interpolation between the k-points): 2.1 min on 4 vCPUs (AMD EPYC)."]}}